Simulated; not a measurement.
{"formula": "MgRu2O6", "space_group": "P4_2/mnm", "property": "Bader charges", "method": {"name": "r²SCAN, with Bader's analysis of the density", "program": "our DFT code", "known_error": "In our tests on over 100 crystals, our DFT code's and VASP's mean charges of an element differed by 0.01 e in the median, and by about 0.3 e at most, in perchlorates, where our DFT code's match a calculation with all the electrons."}, "notes": ["A Bader charge is not an oxidation state: in a salt it's usually smaller, and in an alloy it also counts how the atoms share the space.", "Our own script averages the atoms' charges, and gives any maximum of the density on a bond between two like atoms of a non-metal or metalloid to those atoms.", "The remaining notes are on the crystal's structure and ground state.", "r²SCAN can choose the wrong magnetic order, or give one to a crystal that really has none."], "caution": "The crystal's structure or ground state is in some doubt; see the notes after the results.", "values": {"mean_charges_e": {"Mg": 1.77, "Ru": 2.17, "O": -1.02}, "mean_basin_volumes_Å3": {"Mg": 4.6, "Ru": 9.8, "O": 11.9}}, "structure": {"cell": {"a": 4.603, "c": 9.025}, "sites": [["Mg", "2a", 0, 0, 0], ["Ru", "4e", 0, 0, 0.3291], ["O", "4f", 0.3176, 0.3176, 0], ["O", "8j", 0.2986, 0.2986, 0.3253]], "relaxed_in": "r²SCAN", "starting_structure": "a calculated one from the Open Quantum Materials Database"}, "ground_state": {"method": "r²SCAN", "program": "our DFT code", "energy_above_hull_meV_per_atom": 0, "magnetic_order": "antiferromagnetic"}, "notes_on_the_results": {"notes": ["The remaining notes are on the crystal's structure and ground state.", "Without a U, the gap in r²SCAN of a compound with moments on an open d shell can be several times too narrow.", "The ground state leaves out spin–orbit coupling, which is strong on Ru, and can change or remove the moments, and with them the order and any gap."]}, "run_times": {"this_property": ["Our DFT code, r²SCAN single point with Bader charges (18 atoms, 192 k-points, spin-polarised): 80 s on 4 vCPUs (Intel Xeon)."]}}